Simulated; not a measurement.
{"subject": "Diffusion of one Mn adatom on Pt(111)", "series": ["Adatoms on Pt(111), in which the adatom changes", "Mn adatoms on metals' close-packed faces, in which the substrate's metal changes"], "substrate": "The cell has Pt₆₄ and one adatom, in 11.10 × 11.10 Å at 60°, and is 22.3 Å high. It was cut from the fcc crystal (a = 3.926 Å in r²SCAN+rVV10), with close-packed rows along x, and its lowest 32 atoms are held. The clean slab was relaxed in each semilocal method, also from one random shake, which found nothing lower by over 0.02 eV. No other reconstruction was tried, whatever the real face does.", "method": {"r²SCAN+rVV10": "Plane-wave PAW in the DFT code, with a cutoff of 570 eV (the middle of a smooth one), 3 × 3 k-points centred on Γ, Gaussian smearing of 0.15 eV extrapolated to zero, and a dipole correction. Spin is collinear, with a free moment. Each site and saddle is converged to 0.03 eV/Å on DFT's own forces, and each saddle's DFT curvature along its path is negative or nearly zero, unless a doubt says otherwise. Forces had an SCF tolerance of 1e-6 eV an atom, which is looser than the default. Each energy had the default, and the program's search for lower electronic states.", "PBEsol": "Converged in the same way at its own lattice constant (-0.2%), with a cutoff of 420 eV. Its points began at r²SCAN+rVV10's, and it had no search of its own for other sites or paths.", "RPBE": "Converged in the same way at its own lattice constant (+1.7%), with a cutoff of 420 eV. Its points began at r²SCAN+rVV10's, and it had no search of its own for other sites or paths.", "search": "The learned potential PET-OMat-S v1.0.0, corrected to this case's 9 r²SCAN+rVV10 points, proposed the structures. From 6 unlike places it found 2 sites and traced 1 path between sites, and 4 exchanges with one surface atom, of which DFT followed the lowest if it came within about 0.6 eV of the hops. Every energy here is DFT's, but which sites a saddle joins, and the stability of each point in other directions, rest on that corrected potential. An exchange that DFT didn't follow can still end far below the adatom's lowest site.", "left_out": "The energies have no zero-point or thermal part, and no spin–orbit coupling. The cell is neutral, and the surface has no defects but those named."}, "known_errors": ["Against 87 measured barriers on flat faces, mostly of metals, r²SCAN+rVV10's median error is 26% (0.08 eV), more often too high than too low, which misses our mark of 20%. Between cases that share an adatom or a substrate and differ by over 0.1 eV, it has the right order in 169 of 186 pairs, with a mean error of 47% of the mean difference. The measurements have errors too, and those of different laboratories sometimes differ severalfold. On the 67 that all three have, the median errors are 25% in r²SCAN+rVV10, 26% in PBEsol and 19% in RPBE.", "Against 26 measured adsorption energies of metal atoms, nearly all on metals, r²SCAN+rVV10's median error is 26% (0.53 eV; always guessing the measured median gives 15%), and it binds too strongly in 21. That misses our mark of 10%.", "A harder search from other starts, begun on another potential, was made for 24 random cases of this sort. It changed none of 31 barriers by over 0.03 eV, and 2 more had a value in only one of the searches. Rearranged structures are only met by chance, and it met one over 0.1 eV below the usual search's lowest in 1 of those cases. In one its lowest site was 1.6 eV (20%) higher.", "In 15 random cases on flat metals, two more layers with a finer k-mesh and more vacuum changed barriers by a mean of 0.01 eV (2% of their mean size) and at most 0.03 eV, and adsorption energies by a mean of 0.04 eV (1% or less of their mean size) and at most 0.14 eV. In 1 case the larger cell gave no barrier. In one more the two cells' lowest sites were unlike structures, 2.8 eV apart.", "In 11 random cases on flat metals, a wider cell changed barriers by a mean of 0.01 eV (3% of their mean size) and at most 0.07 eV, and adsorption energies by a mean of 0.04 eV (1% of their mean size) and at most 0.11 eV. In one more the two cells' lowest sites were unlike structures, 1.1 eV apart."], "meanings": "An adsorption energy is from the clean slab and the free atom, and is negative where the atom binds. A barrier for hopping is the highest saddle on the lowest route that was found from the adatom's lowest site to a copy of it, less that site's energy. A structure counts as rearranged, and not as a site, if an atom of the slab has left its place, or if the adatom lies over 2 Å below where it would touch the slab from above (by covalent radii).", "doubts": ["Some of these results are doubtful; see the notes after them."], "energies_eV": {"barrier for hopping, in the easiest direction": {"r²SCAN+rVV10": 0.156, "PBEsol": 0.157, "RPBE": 0.14}, "adsorption energy": {"r²SCAN+rVV10": -4.276, "PBEsol": -4.365, "RPBE": -3.53}}, "agreement_between_methods": ["The barrier for hopping spans 0.017 eV among these 3 methods, or 11% of their mean size.", "The adsorption energy spans 0.835 eV among these 3 methods, or 21% of their mean size.", "They agree on the sign of each energy that more than one of them gives."], "rates_per_second": {"about": "At 25, 100, 250 and 400 °C, for crossing one copy of that saddle from the site that its barrier counts from, by transition-state theory with no tunnelling or recrossing. Every method takes r²SCAN+rVV10's prefactors, which treat the adatom alone, on a held slab, as a quantum harmonic oscillator. The prefactors haven't been checked against measurements, and an error of 0.1 eV in a barrier changes a rate 49-fold at 25 °C and 5.6-fold at 400 °C.", "hopping, in the easiest direction": {"prefactor": "2.5e12, 2.5e12, 2.5e12, 2.5e12 (from vibrations of 3.4, 3.4 and 6.8 THz at the site, and 4.7 and 6.8 THz across the saddle)", "note": "The barrier is under 3 kT from 400 °C in r²SCAN+rVV10, PBEsol and RPBE. The motion is then no longer by separate hops, and the rate is only a scale.", "r²SCAN+rVV10": "5.9e9, 2.0e10, 8.0e10, 1.7e11", "PBEsol": "5.6e9, 1.9e10, 7.8e10, 1.7e11", "RPBE": "1.1e10, 3.3e10, 1.1e11, 2.3e11", "fastest_over_slowest": "1.9, 1.7, 1.5, 1.3"}}, "routes_in_r²SCAN+rVV10": {"barrier for hopping, in the easiest direction": "Routes of this height span the whole plane. On the corrected potential one of them has 2 moves, of 1.6 and 1.6 Å, and advances by (1.4, -2.4) Å."}, "sites_and_saddles_in_r²SCAN+rVV10": {"lowest site": {"place": "an hcp hollow (above an atom of the second layer)", "nearest_neighbours_A": "3 Pt at 2.51", "height_over_the_clean_slab's_outermost_atom_A": 1.92, "most_displaced_atom_of_the_slab": "Pt, by 0.08 Å", "adatom's_Bader_charge_e": 0.94, "adatom's_Hirshfeld_moment_muB": 4.59, "cell's_moment_muB": 3.9, "change_in_the_work_function_eV": -0.96, "atoms_around_the_adatom_A": "Mn 0.00 0.00 0.00; Pt -1.45 0.84 -1.87; Pt 1.45 0.84 -1.87; Pt 0.00 -1.67 -1.87; Pt 2.78 -1.61 -1.91; Pt 0.00 3.22 -1.91; Pt -2.79 -1.61 -1.91; Pt 0.00 0.00 -4.16"}, "saddle of the hop": {"energy_over_the_lowest_site_eV": 0.156, "place": "a bridge", "nearest_neighbours_A": "2 Pt at 2.44", "height_over_the_clean_slab's_outermost_atom_A": 1.91, "most_displaced_atom_of_the_slab": "Pt, by 0.12 Å", "adatom's_Bader_charge_e": 0.94, "adatom's_Hirshfeld_moment_muB": 4.61, "cell's_moment_muB": 3.31, "change_in_the_work_function_eV": -0.97, "adatom's_rough_share_of_the_motion_along_the_path": 0.93, "atoms_around_the_adatom_A": "Mn 0.00 0.00 0.00; Pt 0.74 1.32 -1.91; Pt -0.77 -1.30 -1.92; Pt 2.03 -1.17 -1.82; Pt -2.07 1.20 -1.83; Pt 3.48 1.22 -1.91; Pt 0.68 -3.62 -1.91; Pt -0.72 3.64 -1.91; Pt -3.51 -1.20 -1.91"}, "other site 1": {"energy_over_the_lowest_site_eV": 0.017, "place": "an fcc hollow (above no atom of the second layer)", "nearest_neighbours_A": "3 Pt at 2.51", "height_over_the_clean_slab's_outermost_atom_A": 1.93, "most_displaced_atom_of_the_slab": "Pt, by 0.09 Å", "adatom's_Bader_charge_e": 0.94, "adatom's_Hirshfeld_moment_muB": 4.57, "cell's_moment_muB": 3.5, "change_in_the_work_function_eV": -0.98, "atoms_around_the_adatom_A": "Mn 0.00 0.00 0.00; Pt 0.00 1.66 -1.88; Pt -1.44 -0.83 -1.88; Pt 1.44 -0.83 -1.88; Pt -2.78 1.61 -1.92; Pt 2.79 1.61 -1.92; Pt 0.00 -3.22 -1.92"}}, "clean_surface": {"work_function_eV": {"r²SCAN+rVV10": 5.83, "PBEsol": 5.81, "RPBE": 5.55}, "top_layer's_d_band_centre_from_the_Fermi_level_eV": {"r²SCAN+rVV10": {"Pt": -2.36}}}, "free_atom": {"moment_muB": {"r²SCAN+rVV10": 5.0, "PBEsol": 5.0, "RPBE": 5.0}}, "notes_on_the_results": {"doubts": ["For the clean slab, the program warned in r²SCAN+rVV10 that it couldn't rule out a lower magnetic state.", "For the other site 1, the program warned in r²SCAN+rVV10 that it couldn't confirm the electronic state as the lowest."]}, "run_times": ["r²SCAN+rVV10 relaxation of a bulk metal in the DFT code (1 atoms): 10 s on 8 vCPUs (AMD EPYC).", "r²SCAN+rVV10 relaxation of a clean slab (64 atoms): 1,161 s on 16 vCPUs (AMD EPYC).", "search for sites and paths on the learned potential PET-OMat-S v1.0.0 (65 atoms): 116 s on 8 vCPUs (Intel Xeon).", "r²SCAN+rVV10 single points that steer the search in the DFT code, 3 runs (65 atoms): 276 to 459 s each on 16 vCPUs (AMD EPYC, Intel Xeon).", "search for sites and paths on the learned potential PET-OMat-S v1.0.0, corrected to the DFT points so far, 2 runs (65 atoms): 77 to 79 s each on 8 vCPUs (AMD EPYC, Intel Xeon).", "r²SCAN+rVV10 points that settle a minimum, and its search for lower states, in the DFT code, 2 runs (65 atoms): 902 to 1,631 s each on 16 vCPUs (AMD EPYC, Intel Xeon).", "r²SCAN+rVV10 points that settle a saddle, and its search for lower states, in the DFT code (65 atoms): 894 s on 16 vCPUs (AMD EPYC).", "r²SCAN+rVV10 single point of a clean slab, with the search for lower states, in the DFT code (64 atoms): 1,027 s on 16 vCPUs (AMD EPYC).", "r²SCAN+rVV10 states of a free atom in the DFT code (1 atoms): 38 s on 8 vCPUs (AMD EPYC).", "r²SCAN+rVV10 single points for the adatom's vibrations in the DFT code, 2 runs (65 atoms): 672 to 1,446 s each on 16 vCPUs (AMD EPYC, Intel Xeon).", "PBEsol relaxation of a bulk metal in the DFT code (1 atoms): 7 s on 8 vCPUs (AMD EPYC).", "PBEsol relaxation of a clean slab, 2 runs (64 atoms): 21 to 217 s each on 16 vCPUs (AMD EPYC).", "PBEsol single point of a clean slab, with the search for lower states, in the DFT code (64 atoms): 193 s on 16 vCPUs (AMD EPYC).", "PBEsol states of a free atom in the DFT code (1 atoms): 10 s on 8 vCPUs (AMD EPYC).", "PBEsol points that settle a minimum, and its search for lower states, in the DFT code, 2 runs (65 atoms): 264 to 518 s each on 16 vCPUs (Intel Xeon).", "PBEsol points that settle a saddle, and its search for lower states, in the DFT code (65 atoms): 319 s on 16 vCPUs (AMD EPYC).", "RPBE relaxation of a bulk metal in the DFT code (1 atoms): 8 s on 8 vCPUs (AMD EPYC).", "RPBE relaxation of a clean slab, 2 runs (64 atoms): 15 to 217 s each on 16 vCPUs (AMD EPYC).", "RPBE single point of a clean slab, with the search for lower states, in the DFT code (64 atoms): 237 s on 16 vCPUs (AMD EPYC).", "RPBE states of a free atom in the DFT code (1 atoms): 13 s on 8 vCPUs (AMD EPYC).", "RPBE points that settle a minimum, and its search for lower states, in the DFT code, 2 runs (65 atoms): 223 to 442 s each on 16 vCPUs (AMD EPYC, Intel Xeon).", "RPBE points that settle a saddle, and its search for lower states, in the DFT code (65 atoms): 411 s on 16 vCPUs (Intel Xeon)."]}